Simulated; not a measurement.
{"formula": "Bi3SbTe6", "space_group": "P2_1/m", "property": "point defect", "of": {"defect": "Te vacancy", "site": ["Te", "2e", 0.7548, 0.25, 0.2152]}, "method": {"name": "r²SCAN+rVV10 supercell at one k-point, searched from several starting structures in PBEsol, corrected for its size, and set against HSE06's band edges", "program": "VASP 6.6.1, with our DFT code for the band edges and the permittivity, and pydefect 0.10.1 for the correction", "known_error": "Seven anion vacancies' levels were 0.6 eV from measured ones on average; formation energies were 0.5 eV off for Schottky and Frenkel pairs, nearly all in halides, and a like calculation of neutral oxygen vacancies was 0.8 eV off."}, "notes": ["Only the nearest neighbours are listed, so longer bonds may be left out.", "The remaining notes are on the crystal's structure and ground state.", "The ground state's band edges weren't searched for again with spin–orbit coupling, so its gap with that may be too wide. The ground state's two gaps alone don't show whether spin–orbit coupling has inverted the bands.", "Without spin–orbit coupling, the gap in r²SCAN+rVV10 of a compound of Pb, Bi or Po can be far wider than the real one, as it is in PbTe and Bi₂Te₃.", "With spin–orbit coupling a gap in r²SCAN+rVV10 is usually too narrow, unless the bands are inverted, so it needn't be nearer the real one than the gap without."], "caution": "Some of these results are doubtful; see the notes after them.", "values": {"host_band_gap_eV": 0.95, "stable_charges": [2, 0], "further_charges_may_be_stable": true, "transition_levels": [{"charges": "+2/0", "above_valence_band_eV": 0.64, "below_conduction_band_eV": 0.3}], "formation_energy_with_fermi_level_at_valence_band_top_eV": {"+2": -0.22, "+1": 0.7, "0": 1.06}, "formation_energy_with_fermi_level_in_mid_gap_eV": 0.73, "growth_for_these_energies": {"favours_the_defect": "most", "chemical_potentials_from_elements_at_0_K_eV": {"Te": -0.22}, "in_equilibrium_with": ["the phases into which the crystal would decompose, in its place", "elemental Sb", "solid Bi₂Te₃ from the Materials Project"]}, "opposite_growth": {"chemical_potentials_from_elements_at_0_K_eV": {"Te": 0.0}, "in_equilibrium_with": ["the phases into which the crystal would decompose, in its place", "elemental Te"], "adds_to_formation_energy_eV": 0.22}, "capture_of_a_carrier": {"charge_before": 1, "captures": "electron", "zero_phonon_line_eV": 0.59, "relaxation_energy_eV": 0.27, "mean_phonon_energy_meV": 9, "huang_rhys_factor": 30.1, "classical_barrier_to_nonradiative_capture_eV": 0.09, "emission_peak_if_radiative_eV": 0.32, "emission_width_at_300_K_eV": 0.28}}, "structure": {"cell": {"a": 13.019, "b": 4.34, "c": 13.323, "beta": 109.01}, "sites": [["Bi", "2e", 0.0502, 0.25, 0.3321], ["Bi", "2e", 0.424, 0.25, 0.8574], ["Bi", "2e", 0.6513, 0.25, 0.5651], ["Sb", "2e", 0.816, 0.25, 0.0295], ["Te", "2e", 0.0264, 0.25, 0.8834], ["Te", "2e", 0.2411, 0.25, 0.2613], ["Te", "2e", 0.388, 0.25, 0.0692], ["Te", "2e", 0.4337, 0.25, 0.6124], ["Te", "2e", 0.7548, 0.25, 0.2152], ["Te", "2e", 0.8688, 0.25, 0.5078]], "relaxed_in": "r²SCAN+rVV10", "starting_structure": "a calculated one from the Alexandria database"}, "ground_state": {"method": "r²SCAN+rVV10", "program": "our DFT code", "energy_above_hull_meV_per_atom": 43, "magnetic_order": "none"}, "notes_on_the_results": {"notes": ["Charges from +4 to 0 were calculated, in a supercell of 60 atoms whose images lie 13.0 Å apart. There, at one mean-value k-point, away from Γ, VASP relaxed 16 defect structures with PBEsol, and then, with r²SCAN+rVV10, the best at each charge that the defect held. A relaxation stops, often at its first step in the second functional, once it is predicted to gain under 4 meV more in the first or 8 meV in the second, and that gain is counted. One that runs out of steps may have up to 50 meV left. The size correction (after Kumagai and Oba) uses a static permittivity taken as 33 to 87 by axis. In our DFT code's perturbation theory with r²SCAN a polar vibration is too near zero in frequency to fix the permittivity, and that vibration is taken as real and very soft. Of three sites it is on the one that is lowest at a charge of +2, by 0.29 and 0.47 eV in PBEsol. Its other charges were started only there, and on another site its levels may differ. Of the six sites that Te has, only three were calculated.", "Aligned by the mean electrostatic potential, HSE06's valence-band top lies 0.15 eV below r²SCAN+rVV10's, and its conduction-band bottom 0.06 eV above r²SCAN+rVV10's, whose gap is 0.74 eV with the supercell's settings. These values leave out spin–orbit coupling, which narrows the ground state's gap by 0.35 eV. Unless it is said below, a deep level stays put while those edges move, so its depth changes by that edge's shift.", "The level (+2/0) takes more than one electron at once (negative U), and there the charge +1 lies 0.28 eV higher.", "At a charge of +2, one Sb atom nearby moves 1.2 Å away from the site, and then has 4 Te at 2.89 to 3.45 Å. At a charge of 0, its nearest Sb (at first 2.84 Å away) moves about 0.7 Å inwards, and its 2 nearest Bi (at first 3.10 Å away) move by up to 0.1 Å outwards and 0.3 Å inwards.", "These energies put the crystal 43 meV per atom above its competing phases of other formulas, so it is taken as level with them, which narrows the chemical potentials' range or fixes them.", "At a charge of +1 the defect can capture an electron from the conduction-band bottom, which frees 0.59 eV. The atoms then move, by 10.1 amu^½ Å in mass-weighted distance, and give 0.27 eV to phonons, so the emission peaks at 0.32 eV. Of that relaxation, 0.04 eV is the correction for the cell's size, mostly for the ions' polarisation beyond it. The motion and its forces are only those within the cell. By the forces that set off that motion, the phonons' mean energy is 9 meV, and so the Huang–Rhys factor is 30. That makes the band 0.12 eV wide at half its height in the cold, and 0.28 eV at 300 K. The two states' parabolas cross 0.09 eV up, which is the classical barrier to capture without light. Any error in HSE06's gap passes into these energies. This capture is at the level (+1/0), 0.36 eV above the valence-band top and 0.59 eV below the conduction-band bottom. That isn't among the levels above, since the state at a charge of +1 misses being stable by 0.28 eV where it comes nearest. In that state, with one unpaired electron and 44% of the atoms' spin on one Sb, its nearest Sb (at first 2.84 Å away) moves about 0.85 Å inwards, and its 2 nearest Bi (at first 3.10 Å away) move about 0.05 Å outwards. Stiff modes rule the phonons' mean energy, so the Huang–Rhys factor is a lower bound. In our tests in GaN, this method's emission peaks were 0.15 to 0.9 eV too low.", "No run was made at a negative charge, since the search stops where PBEsol shows no level of the defect's own for more electrons, so such a state isn't ruled out.", "With the Fermi level less than 0.11 eV above the valence-band top its energy is below zero, so it would form until it had pushed the Fermi level back."]}, "run_times": {"this_property": ["Our DFT code, r²SCAN single point, 2 runs (20 atoms): 22 s (18 k-points) and 38 s (56 k-points) on 4 vCPUs (Intel Xeon).", "Our DFT code, r²SCAN single point with band energies, 4 runs (20 atoms, 36 k-points): from 36 s (bands at 37 k-points) to 51 s (bands at 72 k-points) on 4 vCPUs, summing to 2.9 min.", "Our DFT code, r²SCAN single point with band energies (20 atoms, 36 k-points, bands at 42 k-points): 3 s on one H100 GPU.", "Our DFT code, HSE06 single point with band energies (20 atoms, 18 k-points, bands at 5 k-points): 8.6 min on 32 vCPUs (Intel Xeon).", "Our DFT code, r²SCAN DFPT Γ-point phonons, permittivity and Born charges with their ground state (20 atoms, 36 k-points, 144-point k-mesh for the density and further k-points of its own for the field's response): 4.7 min on 16 vCPUs (AMD EPYC).", "Our DFT code, r²SCAN DFPT Γ-point phonons with their ground state (20 atoms, 140 k-points): 15 min on 16 vCPUs (AMD EPYC).", "pydefect, finite-size charge corrections, 16 runs: 2 to 3 s each on 4 vCPUs, summing to 36 s.", "Its runs, timed or not, include those on the perfect crystal, and any on an element, but not those behind its hull of competing phases."]}}